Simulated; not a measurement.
{"formula": "Sr2ZnSi2O7", "space_group": "P-42_1m", "property": "point defect", "of": {"defect": "O vacancy", "site": ["O", "4e", 0.3603, 0.8603, 0.7432]}, "method": {"name": "r²SCAN supercell at one k-point, searched from several starting structures in PBEsol, corrected for its size, and set against HSE06's band edges", "program": "VASP 6.6.1, with our DFT code for the band edges and the permittivity, and pydefect 0.10.1 for the correction", "known_error": "Seven anion vacancies' levels were 0.6 eV from measured ones on average; formation energies were 0.5 eV off for Schottky and Frenkel pairs, nearly all in halides, and a like calculation of neutral oxygen vacancies was 0.8 eV off."}, "notes": ["The remaining notes are on the crystal's structure and ground state.", "The gap in r²SCAN is typically 20 to 30% too narrow, by our tests."], "caution": "Some of these results are doubtful; see the notes after them.", "values": {"host_band_gap_eV": 5.81, "stable_charges": [2, 1, 0], "further_charges_may_be_stable": true, "transition_levels": [{"charges": "+2/+1", "above_valence_band_eV": 2.74, "below_conduction_band_eV": 3.07}, {"charges": "+1/0", "above_valence_band_eV": 2.77, "below_conduction_band_eV": 3.04}], "formation_energy_with_fermi_level_at_valence_band_top_eV": {"+2": -3.16, "+1": -0.42, "0": 2.34}, "formation_energy_with_fermi_level_in_mid_gap_eV": 2.34, "growth_for_these_energies": {"favours_the_defect": "most", "chemical_potentials_from_elements_at_0_K_eV": {"O": -3.54}, "in_equilibrium_with": ["elemental Zn", "solid SrSiO₃ from the Materials Project"]}, "opposite_growth": {"chemical_potentials_from_elements_at_0_K_eV": {"O": -1.1}, "in_equilibrium_with": ["O₂ gas at 1000 K and 1 bar"], "adds_to_formation_energy_eV": 2.44}, "unpaired_electrons": {"+2": 0, "+1": 1, "0": 0}, "capture_of_a_carrier": {"charge_before": 1, "captures": "electron", "zero_phonon_line_eV": 3.04, "relaxation_energy_eV": 1.4, "mean_phonon_energy_meV": 66, "huang_rhys_factor": 21.1, "classical_barrier_to_nonradiative_capture_eV": 0.49, "emission_peak_if_radiative_eV": 1.65, "emission_width_at_300_K_eV": 0.77}}, "structure": {"cell": {"a": 8.002, "c": 5.169}, "sites": [["Sr", "4e", 0.1655, 0.6655, 0.4931], ["Zn", "2a", 0, 0, 0], ["Si", "4e", 0.3613, 0.8613, 0.0529], ["O", "2c", 0, 0.5, 0.8393], ["O", "4e", 0.3603, 0.8603, 0.7432], ["O", "8f", 0.0799, 0.1903, 0.8012]], "relaxed_in": "r²SCAN", "starting_structure": "a calculated one from the Materials Project"}, "ground_state": {"method": "r²SCAN", "program": "our DFT code", "energy_above_hull_meV_per_atom": 0, "magnetic_order": "none"}, "notes_on_the_results": {"notes": ["Charges from +2 to 0 were calculated, in a supercell of 48 atoms whose images lie 9.5 Å apart. There, at one mean-value k-point, away from Γ, VASP relaxed eight defect structures with PBEsol, and then, with r²SCAN, the best at each charge that the defect held. A relaxation stops, often at its first step in the second functional, once it is predicted to gain under 4 meV more in the first or 8 meV in the second, and that gain is counted. One that runs out of steps may have up to 50 meV left. The size correction (after Kumagai and Oba) uses a static permittivity of 6.9 to 8.8 by axis. Of two sites it is on the one that is lowest at a charge of +2, by 2.14 eV in PBEsol. Its other charges were started only there, and on another site its levels may differ.", "Aligned by the mean electrostatic potential, HSE06's valence-band top lies 0.91 eV below r²SCAN's, and its conduction-band bottom 0.31 eV above r²SCAN's, whose gap is 4.59 eV with the supercell's settings. Unless it is said below, a deep level stays put while those edges move, so its depth changes by that edge's shift.", "At a charge of +2, one Si atom nearby moves 1.6 Å away from the site, and then has 4 O at 1.58 to 1.72 Å. At a charge of +1, with one unpaired electron and 79% of the atoms' spin on one Si and two O, its nearest Si (at first 1.60 Å away) moves about 0.15 Å outwards. At a charge of 0, its nearest Si (at first 1.60 Å away) moves about 0.1 Å inwards.", "At a charge of +1 the defect can capture an electron from the conduction-band bottom, which frees 3.04 eV. The atoms then move, by 3.1 amu^½ Å in mass-weighted distance, and give 1.40 eV to phonons, so the emission peaks at 1.65 eV. Of that relaxation, 0.52 eV is the correction for the cell's size, mostly for the ions' polarisation beyond it. The motion and its forces are only those within the cell. By the forces that set off that motion, the phonons' mean energy is 66 meV, and so the Huang–Rhys factor is 21. That makes the band 0.72 eV wide at half its height in the cold, and 0.77 eV at 300 K. The two states' parabolas cross 0.49 eV up, which is the classical barrier to capture without light. Any error in HSE06's gap passes into these energies. Stiff modes rule the phonons' mean energy, so the Huang–Rhys factor is a lower bound. In our tests in GaN, this method's emission peaks were 0.15 to 0.9 eV too low.", "It didn't settle on every site, so a lower one may have been missed. No run was made at a negative charge, since the search stops where PBEsol shows no level of the defect's own for more electrons, so such a state isn't ruled out.", "O₂ is taken as no richer than at 1000 K and 1 bar, and all else is at 0 K. With the Fermi level less than 1.58 eV above the valence-band top its energy is below zero, so it would form until it had pushed the Fermi level back.", "The charge +1 is stable by only 0.01 eV, which is within this method's error, so it may not be stable at all. Only the nearest neighbours are listed, so longer bonds may be left out. HSE06 often makes so wide a gap too narrow, by a few tenths of an eV or, in the widest, by over 2 eV, so levels may lie further from one edge or both than is given, and one just inside the true gap may be missed. The edges' error also passes into the formation energies of charged states, and of those with a shallow or localised carrier."]}, "run_times": {"this_property": ["Our DFT code, r²SCAN single point (24 atoms, 24 k-points): 7 s on 4 vCPUs (AMD EPYC 9R45).", "Our DFT code, HSE06 single point (24 atoms, 16 k-points): 37 s on 16 vCPUs (Intel Xeon).", "Our DFT code, r²SCAN single point with band energies (24 atoms, 54 k-points, bands at 4 k-points): 20 s on 4 vCPUs (Intel Xeon).", "Our DFT code, r²SCAN DFPT Γ-point phonons, permittivity and Born charges with their ground state (24 atoms, 24 k-points, further k-points of its own for the field's response): 2.5 min on 4 vCPUs (Intel Xeon 6975P-C).", "pydefect, finite-size charge corrections, 9 runs: 1 to 3 s each on 4 vCPUs (AMD EPYC), summing to 19 s.", "Its runs, timed or not, include those on the perfect crystal, and any on an element, but not those behind its hull of competing phases."]}}